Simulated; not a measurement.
{"molecule": "TiFCl2", "what": "How dichlorofluorotitanium ionises, takes up an electron and breaks into ions, in the gas", "formula": "Cl2FTi", "about": "Each species is calculated as one molecule in vacuum, in its lowest form found. Molecules are chosen to fill series, and some have never been made.", "series": ["The ions of MFCl2, in the gas", "The ions of TiCl2X, in the gas", "The ions of TiFX2, in the gas", "The ions of TiFₙCl2, in the gas", "The ions of TiF₃₋ₙClₙ, in the gas", "The ions of TiFClₙ, in the gas", "Ions by the loss of F from MFCl2, in the gas", "Ions by the loss of X from TiCl2X, in the gas", "Ions by the loss of F from TiFX2, in the gas", "Ions by the loss of F from TiF₃₋ₙClₙ, in the gas", "Ions by the loss of F from TiFClₙ, in the gas", "Ions by the loss of Cl from MFCl2, in the gas", "Ions by the loss of Cl from TiCl2X, in the gas", "Ions by the loss of X from TiFX2, in the gas", "Ions by the loss of Cl from TiFₙCl2, in the gas", "Ions by the loss of Cl from TiF₃₋ₙClₙ, in the gas", "Ions by the loss of Cl from TiFClₙ, in the gas"], "method": {"program": "PySCF 2.15.1, with density fitting. Our own code converges most of its orbitals, by direct minimisation, moves the atoms, and does some of its sums in a faster order.", "structures": "Relaxed in ωB97X-D3(BJ) and def2-TZVP (def2-SVP on C and H past 12 atoms), with core potentials beyond Kr, and with diffuse s and p functions for an anion. Differences of its forces gave the harmonic vibrations. Hirshfeld's charges and spins rest on spherical, spin-restricted Hartree–Fock atoms in their ground configurations, with fractional fillings.", "search": "A neutral's shapes, conformers and spins were searched with the learned potential OrbMol-v2, and then with DFT. Each ion was relaxed in its likely spins, first in def2-SVP, from the neutral's structure, from forms that the potential proposed and, with up to 8 atoms, from stretched and bent ones. It's the lowest form that any start reached, even if its bonds changed. Other isomers weren't searched for, and may lie lower.", "energies": "Differences of single points on those structures, with all electrons and scalar relativity (X2C), in x2c-TZVPPall with diffuse s, p and d functions (on H, x2c-TZVPall with a diffuse s). Each electronic state is the lowest found in ωB97X-D3(BJ), and the other methods start from it. Open shells are unrestricted, and so is a singlet where that was found to lower it. The main method is ωB97M-V, whose VV10 term is added after convergence, and B2GP-PLYP is a double hybrid. Each species has the spin that is lowest in ωB97M-V, unless all three other functionals put another lower. PBE0, and r²SCAN more so, tend to spread a hole or an extra electron too widely, which makes such ions too stable. An anion counts only if it holds its electron, in ωB97M-V and at its own structure, since the energy of one that doesn't depends on the basis.", "CCSD(T)": "On BHandHLYP's determinant of the same state, in x2c-QZVPPall with diffuse s to f functions (on H, x2c-TZVPPall with diffuse s and p). The empty orbitals are cut to the natural ones with fillings over about 10⁻⁴, and MP2 adds the rest. The valence is correlated, with the outer core of groups 1 to 12 and the filled d shell of groups 13 and 14. It isn't extrapolated to a complete basis.", "shared_terms": "Every method's value includes the same spin–orbit shift, from two-component X2C with Boettger's screening, in a split-valence basis, with 30% exact and 70% non-collinear Slater exchange, whose spin part is scaled where a transition metal's spin would otherwise change. In tests that scaling itself lowered a state by up to 0.14 eV (2% of an ionisation energy), and which states had it isn't recorded. The shift can also miss much of a degenerate level's lowering, which matters most in small radicals of heavy metals. Adiabatic values and thresholds are for 0 K, with the same unscaled zero-point energies. Vertical ones have none. An affinity is positive where the anion lies below the neutral.", "neutrals_whose_search_was_refined_in_PBE0-D3(BJ)_in_dft": ["TiFCl2", "TiCl2"]}, "checks_against_measurements": ["On 24 measured vertical ionisation energies of transition metals' compounds (d⁰ and d¹⁰ halides and oxides, metallocenes and two carbonyls), ωB97M-V is off by a mean of 0.22 eV (2.3%), which passes the limit of 5% that was set beforehand, as do its trends. Its mean signed error is -0.7%, and its largest is 0.64 eV. Its differences between related molecules are 32% off, and 27 of the 30 that are clearly not zero have the right sign. The other methods' mean errors are PBE0-D3(BJ) 3.5% on 24, r²SCAN-D4 4.2% on 24, B2GP-PLYP-D3(BJ) 4.2% on 24, CCSD(T) 1.6% on 16.", "On 23 measured adiabatic ionisation energies of transition metals' compounds (small oxides, carbonyls, Cp compounds and three monofluorides), ωB97M-V is off by a mean of 0.22 eV (2.9%), which passes the limit of 5% that was set beforehand, as do its trends. It had no case like this one, so this counts as unchecked.", "On 36 measured adiabatic electron affinities of transition metals' compounds (mostly oxides and carbonyls, with only two halides), ωB97M-V is off by a mean of 0.20 eV (9.8%), which passes the limit of 12% that was set beforehand, as do its trends. It had no case like this one, so this counts as unchecked.", "On 14 measured vertical detachment energies (two thirds of them of metal halides' closed-shell anions), ωB97M-V is off by a mean of 0.13 eV (2.7%), but that is too few to judge. It gave no value for 1 more. Its mean signed error is -2.0%, and its largest is 0.22 eV. Its differences between related molecules are 17% off, and 5 of the 5 that are clearly not zero have the right sign. The other methods' mean errors are PBE0-D3(BJ) 11.1% on 14, r²SCAN-D4 15.0% on 14, B2GP-PLYP-D3(BJ) 5.4% on 14, CCSD(T) 1.2% on 14.", "On 16 measured thresholds of dissociative ionisation (of halomethanes, three hydrides and three carbonyls), ωB97M-V is off by a mean of 0.25 eV (2.1%), which passes the limit of 3% that was set beforehand, as do its trends. It had no case like this one, so this counts as unchecked.", "Vertical affinities and the other thresholds have no check of their own."], "check_of_the_search": "120 of these molecules, of up to 25 atoms, were drawn at random and calculated again from other starts, with twice the search. Of 63 main-group ones, 59 kept their ionisation energies and adiabatic affinity within 0.05 eV (about 0.5% of an ionisation energy), and in 1 a value changed by over 0.2 eV or only one search found the ion. Of 57 with a transition metal, 54 kept their ionisation energies and adiabatic affinity within 0.05 eV (about 0.5% of an ionisation energy), and in none a value changed by over 0.2 eV or only one search found the ion.", "check_in_a_second_code": "Psi4 1.11 repeated ωB97M-V's single points for 56 small molecules drawn at random, from its own first guess and with no search for the electronic state. Of 99 adiabatic ionisation energies and affinities, 88 agree within 0.02 eV (about 0.2% of an ionisation energy, or 1% of an affinity), and 9 differ by over 0.1 eV. In 8 of those Psi4's total energies are the higher, as they would be if it stopped in a higher state. The median difference is 0.3 meV. ", "doubts": ["Some of these results are doubtful; see the notes after them."], "ionisation": {"vertical_ionisation_energy": {"eV": {"ωB97M-V": 9.59, "PBE0-D3(BJ)": 9.41, "r²SCAN-D4": 9.04, "B2GP-PLYP-D3(BJ)": 9.22, "CCSD(T)": 9.33}, "agreement": "They agree on its sign, and span 0.55 eV (6% of ωB97M-V's).", "of_which_eV": {"spin–orbit": 0.0}}, "adiabatic_ionisation_energy": {"eV": {"ωB97M-V": 9.3, "PBE0-D3(BJ)": 9.12, "r²SCAN-D4": 8.8, "B2GP-PLYP-D3(BJ)": 8.99, "CCSD(T)": 9.06}, "agreement": "They agree on its sign, and span 0.50 eV (5% of ωB97M-V's).", "of_which_eV": {"zero-point": 0.02, "spin–orbit": 0.0}}, "the_ion's_relaxation_from_the_neutral's_structure_in_ωB97M-V_eV": -0.32, "the_orbital_that_is_emptied_in_ωB97M-V": {"percent_on": {"Ti 3d": 77, "Ti 4s": 12, "Cl 3p": 4, "beyond the free atoms' filled and partly filled shells": 6}, "rms_radius_Å": 1.1, "without_that_electron_it_is_a": "singlet"}}, "attachment": {"vertical_electron_affinity": {"eV": {"ωB97M-V": 1.41, "PBE0-D3(BJ)": 1.42, "r²SCAN-D4": 1.25, "B2GP-PLYP-D3(BJ)": 1.33, "CCSD(T)": 1.34}, "agreement": "They agree on its sign, and span 0.17 eV (12% of ωB97M-V's).", "of_which_eV": {"spin–orbit": 0.0}}, "adiabatic_electron_affinity": {"eV": {"ωB97M-V": 1.84, "PBE0-D3(BJ)": 1.75, "r²SCAN-D4": 1.57, "B2GP-PLYP-D3(BJ)": 1.72, "CCSD(T)": 1.68}, "agreement": "They agree on its sign, and span 0.27 eV (15% of ωB97M-V's).", "of_which_eV": {"zero-point": 0.03, "spin–orbit": 0.0}}, "anion's_vertical_detachment_energy": {"eV": {"ωB97M-V": 2.27, "PBE0-D3(BJ)": 2.22, "r²SCAN-D4": 2.02, "B2GP-PLYP-D3(BJ)": 2.16, "CCSD(T)": 2.17}, "agreement": "They agree on its sign, and span 0.25 eV (11% of ωB97M-V's).", "of_which_eV": {"spin–orbit": 0.0}}, "the_ion's_relaxation_from_the_neutral's_structure_in_ωB97M-V_eV": -0.4, "the_extra_electron's_orbital_in_the_relaxed_anion_in_ωB97M-V": {"percent_on": {"Ti 3d": 84, "Cl 3p": 10, "beyond the free atoms' filled and partly filled shells": 7}, "rms_radius_Å": 1.2, "without_that_electron_it_is_a": "doublet"}}, "breaking": {"a_threshold_is": "The least energy that an electron has to bring, for two parts at rest in their lowest forms. An ion can appear later than that, since no barrier or rate of breaking is calculated, and attachment happens only at the molecule's resonances, which aren't calculated either. A negative threshold means that the step gives out energy. To break a bond into neutrals or an ion pair, an electron usually has to excite the molecule first, which can take several eV more than the energy given. Only the breaks that are listed were calculated, and another, such as one within a ligand or the loss of H2 or HX, may need less.", "breaks": [{"parts": [{"species": "TiCl2", "name": "titanium dichloride", "spins": {"TiCl2": "triplet"}, "notes": ["Its ions weren't calculated here."]}, {"species": "F", "name": "fluorine atom", "spins": {"F": "doublet", "F⁺": "triplet", "F⁻": "singlet"}, "in_ωB97M-V_eV": {"adiabatic ionisation energy": 17.43, "adiabatic electron affinity": 3.34}}], "thresholds": [{"bond dissociation energy at 0 K": "TiFCl2 → TiCl2 + F", "eV": {"ωB97M-V": 5.98, "PBE0-D3(BJ)": 5.95, "r²SCAN-D4": 6.26, "B2GP-PLYP-D3(BJ)": 6.03, "CCSD(T)": 6.18}, "agreement": "They agree on its sign, and span 0.31 eV (5% of ωB97M-V's).", "of_which_eV": {"zero-point": -0.07, "spin–orbit": 0.0}}, {"dissociative ionisation": "e⁻ + TiFCl2 → TiCl2 + F⁺ + 2 e⁻", "eV": {"ωB97M-V": 23.41, "PBE0-D3(BJ)": 23.38, "r²SCAN-D4": 23.78, "B2GP-PLYP-D3(BJ)": 23.4, "CCSD(T)": 23.5}, "agreement": "They agree on its sign, and span 0.40 eV (2% of ωB97M-V's).", "of_which_eV": {"zero-point": -0.07, "spin–orbit": 0.0}, "dissociation_energy_of_TiFCl2⁺_into_these_in_ωB97M-V_eV": 14.11}, {"dissociative attachment": "e⁻ + TiFCl2 → TiCl2 + F⁻", "eV": {"ωB97M-V": 2.64, "PBE0-D3(BJ)": 2.73, "r²SCAN-D4": 2.97, "B2GP-PLYP-D3(BJ)": 2.67, "CCSD(T)": 2.84}, "agreement": "They agree on its sign, and span 0.33 eV (13% of ωB97M-V's).", "of_which_eV": {"zero-point": -0.07, "spin–orbit": 0.0}, "dissociation_energy_of_TiFCl2⁻_into_these_in_ωB97M-V_eV": 4.48}]}, {"parts": [{"species": "TiFCl", "name": "chlorofluorotitanium", "spins": {"TiFCl": "triplet", "TiFCl⁺": "doublet", "TiFCl⁻": "doublet"}, "in_ωB97M-V_eV": {"adiabatic ionisation energy": 7.97, "adiabatic electron affinity": 1.23}}, {"species": "Cl", "name": "chlorine atom", "spins": {"Cl": "doublet", "Cl⁺": "triplet", "Cl⁻": "singlet"}, "in_ωB97M-V_eV": {"adiabatic ionisation energy": 12.99, "adiabatic electron affinity": 3.59}}], "thresholds": [{"bond dissociation energy at 0 K": "TiFCl2 → TiFCl + Cl", "eV": {"ωB97M-V": 4.61, "PBE0-D3(BJ)": 4.65, "r²SCAN-D4": 4.84, "B2GP-PLYP-D3(BJ)": 4.66, "CCSD(T)": 4.78}, "agreement": "They agree on its sign, and span 0.23 eV (5% of ωB97M-V's).", "of_which_eV": {"zero-point": -0.05, "spin–orbit": -0.04}}, {"dissociative ionisation": "e⁻ + TiFCl2 → TiFCl⁺ + Cl + 2 e⁻", "eV": {"ωB97M-V": 12.58, "PBE0-D3(BJ)": 12.6, "r²SCAN-D4": 12.72, "B2GP-PLYP-D3(BJ)": 12.64, "CCSD(T)": 12.75}, "agreement": "They agree on its sign, and span 0.17 eV (1% of ωB97M-V's).", "of_which_eV": {"zero-point": -0.03, "spin–orbit": -0.04}, "dissociation_energy_of_TiFCl2⁺_into_these_in_ωB97M-V_eV": 3.29}, {"dissociative ionisation": "e⁻ + TiFCl2 → TiFCl + Cl⁺ + 2 e⁻", "eV": {"ωB97M-V": 17.6, "PBE0-D3(BJ)": 17.62, "r²SCAN-D4": 17.87, "B2GP-PLYP-D3(BJ)": 17.55, "CCSD(T)": 17.68}, "agreement": "They agree on its sign, and span 0.32 eV (2% of ωB97M-V's).", "of_which_eV": {"zero-point": -0.05, "spin–orbit": -0.01}, "dissociation_energy_of_TiFCl2⁺_into_these_in_ωB97M-V_eV": 8.3}, {"dissociative attachment": "e⁻ + TiFCl2 → TiFCl⁻ + Cl", "eV": {"ωB97M-V": 3.38, "PBE0-D3(BJ)": 3.64, "r²SCAN-D4": 3.83, "B2GP-PLYP-D3(BJ)": 3.58, "CCSD(T)": 3.55}, "agreement": "They agree on its sign, and span 0.45 eV (13% of ωB97M-V's).", "of_which_eV": {"zero-point": -0.06, "spin–orbit": -0.04}, "dissociation_energy_of_TiFCl2⁻_into_these_in_ωB97M-V_eV": 5.22}, {"dissociative attachment": "e⁻ + TiFCl2 → TiFCl + Cl⁻", "eV": {"ωB97M-V": 1.02, "PBE0-D3(BJ)": 1.13, "r²SCAN-D4": 1.27, "B2GP-PLYP-D3(BJ)": 1.15, "CCSD(T)": 1.25}, "agreement": "They agree on its sign, and span 0.25 eV (25% of ωB97M-V's).", "of_which_eV": {"zero-point": -0.05, "spin–orbit": 0.0}, "dissociation_energy_of_TiFCl2⁻_into_these_in_ωB97M-V_eV": 2.86}, {"ion pair": "e⁻ + TiFCl2 → TiFCl⁺ + Cl⁻ + e⁻", "eV": {"ωB97M-V": 9.0, "PBE0-D3(BJ)": 9.08, "r²SCAN-D4": 9.15, "B2GP-PLYP-D3(BJ)": 9.13, "CCSD(T)": 9.23}, "agreement": "They agree on its sign, and span 0.23 eV (3% of ωB97M-V's).", "of_which_eV": {"zero-point": -0.03, "spin–orbit": 0.0}}]}], "notes": ["Some or all of the channels that give an ion of TiCl2 are missing here, and they may need much less than those given."]}, "structures": [{"species": "TiFCl2", "spin": "doublet", "⟨S²⟩_in_ωB97M-V": 0.75, "in_ωB97X-D3(BJ)": {"parts": [{"part": "Ti", "count": 1, "Hirshfeld_charge_e": 0.59, "Hirshfeld_spin": 0.99}, {"part": "F", "count": 1, "distances_Å": {"Ti–F": 1.759}, "Hirshfeld_charge_e": -0.23, "Hirshfeld_spin": 0.0}, {"part": "Cl", "count": 2, "distances_Å": {"Ti–Cl": 2.201}, "Hirshfeld_charge_e": -0.18, "Hirshfeld_spin": 0.01}], "angles_degrees": {"Cl–Ti–Cl": [120], "Cl–Ti–F": [120]}, "zero_point_energy_eV": 0.126, "harmonic_wavenumbers_cm⁻¹": "97 106 153 407 511 756", "atoms_Å": "Ti 0.000 0.000 0.000; F -0.388 0.739 -1.549; Cl -1.519 -0.092 1.591; Cl 2.008 -0.827 0.358"}}, {"species": "TiFCl2⁺", "spin": "singlet", "spins_relaxed": ["singlet", "triplet"], "starts_relaxed": {"by the learned potential": 24, "by DFT": 9}, "in_ωB97X-D3(BJ)": {"parts": [{"part": "Ti", "count": 1, "Hirshfeld_charge_e": 0.96}, {"part": "F", "count": 1, "distances_Å": {"Ti–F": 1.696}, "Hirshfeld_charge_e": -0.11}, {"part": "Cl", "count": 2, "distances_Å": {"Ti–Cl": 2.094}, "Hirshfeld_charge_e": 0.08}], "angles_degrees": {"Cl–Ti–Cl": [113], "Cl–Ti–F": [113]}, "zero_point_energy_eV": 0.151, "harmonic_wavenumbers_cm⁻¹": "114 143 181 524 604 866", "atoms_Å": "Ti 0.000 0.000 0.000; F -0.097 1.313 -1.070; Cl -1.262 0.192 1.660; Cl 1.964 -0.490 0.539"}}, {"species": "TiFCl2⁻", "spin": "triplet", "⟨S²⟩_in_ωB97M-V": 2.0, "spins_relaxed": ["singlet", "triplet"], "electronic_energies_of_other_low_spins_over_this_one_eV": {"singlet": {"ωB97M-V": 0.2, "PBE0-D3(BJ)": 0.24, "r²SCAN-D4": 0.16, "B2GP-PLYP-D3(BJ)": 0.26, "note": "This is a mixture of spins (⟨S²⟩ is 0.73 in ωB97M-V), so the pure singlet's gap may differ much."}}, "starts_relaxed": {"by the learned potential": 40, "by DFT": 16}, "in_ωB97X-D3(BJ)": {"parts": [{"part": "Ti", "count": 1, "Hirshfeld_charge_e": 0.17, "Hirshfeld_spin": 1.89}, {"part": "F", "count": 1, "distances_Å": {"Ti–F": 1.853}, "Hirshfeld_charge_e": -0.35, "Hirshfeld_spin": 0.01}, {"part": "Cl", "count": 2, "distances_Å": {"Ti–Cl": 2.361}, "Hirshfeld_charge_e": -0.41, "Hirshfeld_spin": 0.05}], "angles_degrees": {"Cl–Ti–Cl": [115], "Cl–Ti–F": [123]}, "zero_point_energy_eV": 0.096, "harmonic_wavenumbers_cm⁻¹": "88 99 113 308 345 603", "atoms_Å": "Ti 0.000 0.000 0.000; F -0.428 0.678 -1.671; Cl -1.554 -0.077 1.776; Cl 2.140 -0.847 0.527"}}], "notes_on_the_results": {"doubts": ["CCSD(T) is unsure, since its triples move it by 0.78 eV for the vertical ionisation energy (and over 0.6 eV for the adiabatic ionisation energy).", "In PBE0-D3(BJ) and r²SCAN-D4, TiFCl⁺ slid away from the electronic state that it started in.", "The methods disagree on the spin of TiFCl⁻: the quartet is lower in PBE0-D3(BJ) and r²SCAN-D4, by up to 0.04 eV. The relaxed TiFCl⁻ is taken as the doublet in every method.", "In the reference determinant of B2GP-PLYP-D3(BJ), TiFCl⁻ is a mixture of spins (⟨S²⟩ is 0.93, against 0.75 for a pure doublet), which makes B2GP-PLYP-D3(BJ) less sure."]}, "run_times": ["ωB97X-D3(BJ) relaxations of a neutral species, with its vibrations, and its single points in four functionals and with spin–orbit coupling, and its ions at that structure, its Hartree–Fock orbitals and its dipole in small fields, in PySCF, 4 runs (1 to 4 atoms): 14 to 575 s each on 4 vCPUs (AMD EPYC, Intel Xeon).", "CCSD(T) in a quadruple-zeta basis, in PySCF, 6 runs (4 atoms): 88 to 691 s each on 16 vCPUs (AMD EPYC, Intel Xeon).", "search over the ions' shapes, conformers and spins, with the learned potential OrbMol-v2, 2 runs (3 to 4 atoms): 24 to 30 s each on 4 vCPUs (AMD EPYC, Intel Xeon).", "ωB97X-D3(BJ) relaxations of a cation, with its vibrations, and its single points in four functionals and with spin–orbit coupling, in PySCF, 4 runs (1 to 4 atoms): 10 to 310 s each on 4 vCPUs (AMD EPYC, Intel Xeon).", "ωB97X-D3(BJ) relaxations of an anion, with its vibrations, and its single points in four functionals and with spin–orbit coupling, in PySCF, 4 runs (1 to 4 atoms): 13 to 890 s each on 4 vCPUs (AMD EPYC).", "ωB97X-D3(BJ) relaxations of a neutral species, with its vibrations, and its single points in four functionals and with spin–orbit coupling, in PySCF (3 atoms): 227 s on 4 vCPUs (AMD EPYC).", "CCSD(T) in a quadruple-zeta basis, in PySCF, 4 runs (3 atoms): 71 to 552 s each on 8 vCPUs (AMD EPYC, Intel Xeon).", "CCSD(T) in a quadruple-zeta basis, in PySCF, 6 runs (1 atoms): 6 to 10 s each on 4 vCPUs (AMD EPYC).", "search over shapes, conformers and spins, with the learned potential OrbMol-v2 (3 atoms): 14 s on 4 vCPUs (AMD EPYC)."]}